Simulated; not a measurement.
{"formula": "Ba2InTiSe5", "space_group": "Cmc2_1", "property": "orbital make-up of the electronic states", "method": {"name": "r²SCAN+rVV10, with Löwdin's projections of the states", "program": "our DFT code", "known_error": "In our tests on 61 crystals, our DFT code and VASP agreed within 0.05 eV on a centre and 1 point on a share nine times in ten, but another choice of orbitals often changes a share by 10 to 60% of itself, and typically moves a centre by 0.1 eV, or by 0.3 for an early metal's d and 0.7 for a metal's p."}, "notes": ["Our DFT code projects the states on free atoms' orbitals, made orthogonal by Löwdin's method, and our own script averages over energy, so counts and shares are approximate.", "A shell's centre is the mean energy of the middle 80% of its filled states, over all its element's atoms, and its marks are the means around their 10% and 90% points. Its count includes its share of the bonds, so a formally empty shell has one too.", "Energies are from the valence-band top, and states are counted down to −17 eV. A shell may have gaps between its marks, so its centre is a mean and needn't be a level. Weight in a distant band can pull a mark far out, and the centre too.", "The shares of the highest filled and the lowest empty state are means over any states that are degenerate with them. Those within 0.3 eV can differ, since a flatter band nearby can outweigh that state.", "The rest of the states lies in shells that aren't named, such as most elements' outer s, or in no orbital, as between the atoms. Most metals' empty p shells aren't projected on, so their neighbours' counts and shares take in part of that weight.", "The empty d shell of Ba is projected on for the shares, and not for the counts.", "The d shell of Ba is wide enough to take in part of the neighbours' states, so its weight in the filled states can be too high.", "These states are calculated without spin–orbit coupling, which would split Ba 5p, In 5p and Se 4p.", "The remaining notes are on the crystal's structure and ground state.", "Without a U, the gap in r²SCAN+rVV10 of a compound with moments on an open d shell can be several times too narrow.", "r²SCAN+rVV10 can choose the wrong magnetic order, or give one to a crystal that really has none."], "caution": "The crystal's structure or ground state is in some doubt; see the notes after the results.", "values": {"filled_shells": {"Ba 5p": {"electrons_per_atom": 6.0, "centre_eV": -13.24, "lower_mark_eV": -14.0, "upper_mark_eV": -12.2}, "In 5s": {"electrons_per_atom": 1.0, "centre_eV": -7.08, "lower_mark_eV": -13.7, "upper_mark_eV": -4.7}, "In 5p": {"electrons_per_atom": 1.7, "centre_eV": null, "lower_mark_eV": null, "upper_mark_eV": -2.6}, "Ti 3d": {"electrons_per_atom": 2.6, "centre_eV": -1.89, "lower_mark_eV": -5.1, "upper_mark_eV": 0.0}, "Se 4p": {"electrons_per_atom": 5.0, "centre_eV": -2.77, "lower_mark_eV": -4.7, "upper_mark_eV": -1.5}}, "shares_within_0.3_eV_of_the_valence_band_top_percent": {"Ti 3d": 85, "Se 4p": 10, "Ba 5d": 2, "the rest": 3}, "shares_within_0.3_eV_of_the_conduction_band_bottom_percent": {"Ti 3d": 76, "Se 4p": 13, "Ba 5d": 4, "In 5s": 3, "In 5p": 1, "the rest": 4}, "shares_of_the_highest_filled_state_percent": {"Ti 3d": 85, "Se 4p": 11, "Ba 5d": 2, "the rest": 2}, "shares_of_the_lowest_empty_state_percent": {"In 5s": 36, "Se 4p": 24, "Ba 5d": 10, "In 5p": 7, "Ti 3d": 5, "the rest": 18}}, "structure": {"cell": {"a": 4.195, "b": 18.437, "c": 13.104}, "sites": [["Ba", "4a", 0, 0.1204, 0], ["Ba", "4a", 0, 0.1379, 0.3834], ["In", "4a", 0, 0.4454, 0.2468], ["Ti", "4a", 0, 0.2149, 0.67], ["Se", "4a", 0, 0.0556, 0.6317], ["Se", "4a", 0, 0.2913, 0.0462], ["Se", "4a", 0, 0.3085, 0.3093], ["Se", "4a", 0, 0.3485, 0.6873], ["Se", "4a", 0, 0.4945, 0.9192]], "relaxed_in": "r²SCAN+rVV10", "starting_structure": "a calculated one from the Alexandria database"}, "ground_state": {"method": "r²SCAN+rVV10", "program": "our DFT code", "energy_above_hull_meV_per_atom": 31, "magnetic_order": "antiferromagnetic", "kind_of_order_is_decided_in_this_method": false}, "notes_on_the_results": {"notes": ["Part of In 5p lies far down, among the s bands, which pull its lower mark down to −13.7 eV, and can pull its centre too, which comes out at −6.42 eV, so neither is given as a value.", "The highest energy at which Ba 5p holds most of the states is −12.99 eV, with no empty range between that and the next filled states.", "The remaining notes are on the crystal's structure and ground state.", "The magnetic order is undecided, since the lowest states are too close to rank with confidence."]}, "run_times": {"this_property": ["Our DFT code, r²SCAN+rVV10 single point with density of states, 2 runs (18 atoms, 147 k-points, 980-point k-mesh for the density of states, spin-polarised): 7.2 to 9.8 min each on 16 vCPUs (AMD EPYC).", "Of these, the runs added for the analysis of the shells (methods run: r²SCAN+rVV10) used 1.9 vCPU-hours.", "Of these, the runs added for the analysis of the band edges (methods run: r²SCAN+rVV10) used 2.6 vCPU-hours.", "A calculation may also rest on runs that weren't added for it."]}}